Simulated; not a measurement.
{"formula": "Cs2CuNbSe4", "space_group": "Fddd", "property": "the gap and the moments in a hybrid functional", "method": {"name": "a hybrid functional, starting from the crystal as relaxed in r²SCAN+rVV10", "program": "dft", "settings": {"hybrid": "PBE0"}, "run_in": "PBE0", "as_run": ["The DFT code calculated the crystal as relaxed in r²SCAN+rVV10, with no atom moved, in PBE0, which has 25% exact exchange at every range, with the rest of exchange and correlation from PBE."], "in_general": "Bands and any moments are made self-consistent in the hybrid from the ground state's magnetic order, with atoms held and without spin–orbit coupling. The less a crystal screens, the more exact exchange it needs. In our tests against 125 nonmagnetic solids' measured gaps, HSE06 was mostly nearer where PBE0 gave under 5 eV, which averaged 0.5 too wide. PBE0 was nearer above. Beyond 6.5 eV both fell short. The DFT code gives the levels and the moments, and our own scripts find the band edges among them."}, "notes": ["The DFT code calculated the crystal as relaxed in r²SCAN+rVV10, with no atom moved, in PBE0, which has 25% exact exchange at every range, with the rest of exchange and correlation from PBE."], "values": {"band_gap_by_PBE0_in_eV": 3.25}, "structure": {"origin_choice": 2, "cell": {"a": 5.773, "b": 14.454, "c": 25.259}, "sites": [["Cs", "16g", 0.125, 0.125, 0.4461], ["Cu", "8a", 0.125, 0.125, 0.125], ["Nb", "8b", 0.125, 0.125, 0.625], ["Se", "32h", 0.1219, 0.2796, 0.9295]], "relaxed_in": "r²SCAN+rVV10", "starting_structure": "a measured one from the Crystallography Open Database"}, "notes_on_the_results": {"notes": ["Band gap (PBE0): 3.25 eV, indirect, from a point near k = (0.57, 0.08, 0.08) to Γ. The least direct gap is 3.62 eV, at Γ. r²SCAN+rVV10's own gap is 1.87 eV, and its least direct gap is 2.24 eV. Here k is in the reciprocal axes of the conventional cell."]}, "run_times": {"this_calculation": ["PBE0 single point with band energies (16 atoms, 24 k-points, bands at 2 k-points): 27 s on 32 vCPUs (AMD EPYC)."]}}